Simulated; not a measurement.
{"formula": "Hg3Tl", "space_group": "Pm-3m", "property": "electric field gradients and quadrupole couplings", "method": {"name": "r²SCAN", "program": "dft", "known_error": "These runs use's own PAW data, which differ from the ground state's."}, "notes": ["The gradients are for atoms at rest. Vzz is the tensor's principal value of largest size. A coupling is the size of eQVzz/h, for the isotope's tabulated quadrupole moment Q (Stone, IAEA, INDC(NDS)-0833, 2021).", "Spin–orbit coupling is left out, which can move the gradients at and beside Hg and Tl. In our tests it moved some heavy elements' by next to nothing, and Bi's in Bi₂Se₃ by over half.", "We haven't compared a gradient at Hg with measurement, so the known error doesn't cover it."], "caution": "Some of these results are doubtful; see the notes after them.", "structure": {"cell": {"a": 4.78}, "sites": [["Hg", "3c", 0, 0.5, 0.5], ["Tl", "1a", 0, 0, 0]], "relaxed_in": "r²SCAN", "starting_structure": "a calculated one from the Materials Project"}, "values": {"sites": {"Hg": {"Vzz_1e21_V_per_m2": -0.04}, "Tl": {"Vzz_1e21_V_per_m2": 0.0}}}, "ground_state": {"method": "r²SCAN", "program": "dft", "energy_above_hull_meV_per_atom": 0, "magnetic_order": "none"}, "notes_on_the_results": {"notes": ["At Hg, a coarser mesh of k-points changes the gradient by 32%.", "Among the atoms of Hg, Vzz lies along 3 different directions.", "At Hg the asymmetry comes out as 0.00, with Vzz along ⟨100⟩, and 201Hg's coupling and highest NQR line as 0.344 and 0.172 MHz. Only Vzz is given as a value, and it shows only that the gradient is near zero, since in a metal so small a one may be mostly the k-mesh's noise."]}, "run_times": {"this_property": ["r²SCAN single point with electric field gradients (4 atoms, 9,826 k-points): 22 s on 4 vCPUs (Intel Xeon).", "r²SCAN single point with electric field gradients on a coarser k-mesh as a check (4 atoms, 3,456 k-points): 21 s on 4 vCPUs (Intel Xeon).", "Together these used 2.9 vCPU-minutes."]}}